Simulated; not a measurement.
{"series": "Quadrupole couplings: single H atoms in oxygen vacancies in amorphous In–Ga oxide (In:Ga = 1:2)", "what_changes": "the site", "about": "These values are gathered from the members' own records, and the series may have further members that aren't given here. A pair of members is compared in the methods that have both. The methods disagree on it if two put it in opposite orders, each by more than any stated margin, and it's otherwise too close to tell if one is within that margin. Signs are counted likewise. A percentage is null where the mean size is within the margin. Agreement between methods doesn't show that they're right.", "quantities": [{"quantity": "the size of ⁷¹Ga's C_Q at the nearest metal to an H on metal at charge −1 (with two electrons trapped on metals), in MHz", "methods_and_checks": ["Plane-wave PAW DFT in VASP 6.6.1, with the potentials In_d, Ga_d_GW, Zn, O and H, at 450 eV, in a periodic amorphous cell of about 72 metal atoms, made self-consistent at the one k-point (¼, ¼, ¼). Each run begins with a rough one in PBEsol, which in a charged cell gives a BRMIX warning, as it starts from neutral atoms. Every run is a single point at a structure that r²SCAN relaxed in our DFT code, in a cell that a learned potential had quenched. A defect's structure is a minimum from a search about one site. It needn't be the lowest there, nor its charge the stable one. The cell has one defect for about 100 O, and a uniform background cancels any charge. Its O are matched to the perfect film's by the least movement, which also names any vacant site, and a distance from the defect is from the nearest of that site and its H. r²SCAN and LAK are meta-GGAs, and HSE06 is a screened hybrid. A quadrupole coupling, as NMR sees it, is C_Q = eQV_zz/h, where V_zz is the largest principal value in size of the electric field gradient at the nucleus, with the atoms at rest and no spin. η is that tensor's asymmetry, from 0 to 1, and near 1 the sign of C_Q means little. Q is 2.85783 for ²H, −25.58 for ¹⁷O, 772 for ¹¹⁵In, 107 for ⁷¹Ga and 122 for ⁶⁷Zn, in mb (Pyykkö, Mol. Phys. 116, 1328, 2018), the last good to 8%. The cores are frozen, so their polarisation is left out. The atoms described are any H, any hydroxyl's O, the nearest metal to any H on metal and, where electrons are trapped, the nearby metal or pair of metals whose spheres gain most s electrons in r²SCAN. Beside an H, those must also match the metals that hold the electrons in our DFT code. If that leaves no O or no metal, the most changed one is added, which is that within 4 Å whose 1s level the defect moves most, up or down. In, Ga and Zn count as bonded to O within 2.65, 2.35 and 2.5 Å, and to H within 2.45, 2.2 and 2.25, and H to O within 1.3. Against PySCF's r²SCAN with all electrons in 11 small molecules, the gradients at In, Ga and Zn were on average 10 to 12% too small with the usual potentials, and 2 to 4% with semicore ones, which free the next s and p shells. With either they were about 4% too small at O, and 3% too large at H. In four cells of amorphous InGaZnO₄, semicore potentials raised In's by 10%, Ga's by 9% and Zn's by 4%. No value here is corrected for that. In five defects' cells with the usual potentials, a cutoff of 600 eV or four k-points moved an element's in r²SCAN by under 1% on average. No larger cell was tried, and no second code has repeated a film. Against seven measured couplings of Zn, Ga and O in crystalline oxides and hydroxides, r²SCAN's median miss was 20%, which misses our bar of 15%, LAK's 20% and HSE06's 18%. r²SCAN's were 20 to 26% too small at three Ga, 43% at the one Zn, and up to 17% too large at three O. With semicore potentials, which we tried afterwards, its median miss was 18%. We found none at In or H, or in a film."], "members": [{"member": "cell 1, site 135, Ga 64 (4 O and 1 H)", "note": "Its form is of a sort that in HSE06 is almost never as stable as charge +1, except in Ga-rich films with no In.", "r²SCAN": 35.8, "LAK": 36.1, "HSE06": 36.8}, {"member": "cell 1, site 140, Ga 55 (4 O and 1 H)", "note": "Its form is of a sort that in HSE06 is almost never as stable as charge +1, except in Ga-rich films with no In.", "r²SCAN": 20.2, "LAK": 20.6, "HSE06": 21.0}, {"note": "Its form is of a sort that in HSE06 is almost never as stable as charge +1, except in Ga-rich films with no In. Its form relaxes to another structure in HSE06.", "r²SCAN": 34.2, "LAK": 34.3, "HSE06": 35.0}, {"member": "cell 2, site 164, Ga 46 (3 O and 1 H)", "note": "Its form lies over another that a wider search found at its site. Its form is of a sort that in HSE06 is almost never as stable as charge +1, except in Ga-rich films with no In.", "r²SCAN": 13.6, "LAK": 14.0, "HSE06": 14.3}, {"member": "cell 2, site 166, Ga 51 (4 O and 1 H)", "note": "Its form is shallow in r²SCAN, and may ionise in a larger cell. Its form lies over another that a wider search found at its site. Its form is of a sort that in HSE06 is almost never as stable as charge +1, except in Ga-rich films with no In.", "r²SCAN": 23.4, "LAK": 23.6, "HSE06": 24.5}, {"member": "cell 3, site 121, Ga 48 (4 O and 1 H)", "note": "Its form is of a sort that in HSE06 is almost never as stable as charge +1, except in Ga-rich films with no In.", "r²SCAN": 18.2, "LAK": 18.3, "HSE06": 18.4}, {"member": "cell 3, site 164, Ga 71 (4 O and 1 H)", "note": "Its form lies over another that a wider search found at its site. Its form is of a sort that in HSE06 is almost never as stable as charge +1, except in Ga-rich films with no In.", "r²SCAN": 28.5, "LAK": 28.8, "HSE06": 29.5}, {"member": "cell 3, site 99, Ga 62 (3 O and 1 H)", "note": "Its form lies over another that a wider search found at its site. Its form is of a sort that in HSE06 is almost never as stable as charge +1, except in Ga-rich films with no In.", "r²SCAN": 28.0, "LAK": 27.9, "HSE06": 28.4}, {"member": "cell 4, site 116, Ga 69 (3 O and 1 H)", "note": "Its form is shallow in r²SCAN, and may ionise in a larger cell. Its form is of a sort that in HSE06 is almost never as stable as charge +1, except in Ga-rich films with no In.", "r²SCAN": 20.7, "LAK": 20.7, "HSE06": 21.5}, {"member": "cell 4, site 120, Ga 37 (3 O and 1 H)", "note": "Its form is shallow in r²SCAN, and may ionise in a larger cell. Its form lies over another that a wider search found at its site. Its form is of a sort that in HSE06 is almost never as stable as charge +1, except in Ga-rich films with no In.", "r²SCAN": 12.3, "LAK": 12.1, "HSE06": 12.7}, {"member": "cell 4, site 93, Ga 54 (3 O and 1 H)", "note": "Its form lies over another that a wider search found at its site. Its form is of a sort that in HSE06 is almost never as stable as charge +1, except in Ga-rich films with no In.", "r²SCAN": 20.3, "LAK": 20.4}, {"member": "cell 4, site 93, from a later search, Ga 54 (4 O and 1 H)", "note": "Its form is shallow in r²SCAN, and may ionise in a larger cell. Its form is of a sort that in HSE06 is almost never as stable as charge +1, except in Ga-rich films with no In.", "r²SCAN": 29.0, "LAK": 29.1, "HSE06": 30.4}, {"member": "cell 5, site 73, Ga 40 (3 O and 1 H)", "note": "Its form is of a sort that in HSE06 is almost never as stable as charge +1, except in Ga-rich films with no In.", "r²SCAN": 32.6, "LAK": 32.8, "HSE06": 33.4}, {"member": "cell 5, site 80, Ga 41 (4 O and 1 H)", "note": "Its form leaves a lasting rearrangement of the film. Its form is of a sort that in HSE06 is almost never as stable as charge +1, except in Ga-rich films with no In.", "r²SCAN": 8.1, "LAK": 8.1, "HSE06": 8.6}, {"member": "cell 5, site 87, Ga 69 (3 O and 1 H)", "note": "Its form is of a sort that in HSE06 is almost never as stable as charge +1, except in Ga-rich films with no In.", "r²SCAN": 28.0, "LAK": 27.9, "HSE06": 28.4}, {"member": "cell 6, site 135, Ga 54 (3 O and 1 H)", "note": "Its form is of a sort that in HSE06 is almost never as stable as charge +1, except in Ga-rich films with no In.", "r²SCAN": 26.0, "LAK": 26.1, "HSE06": 26.5}, {"member": "cell 7, site 105, Ga 68 (3 O and 1 H)", "note": "Its form leaves a lasting rearrangement of the film. Its form lies over another that a wider search found at its site. Its form is of a sort that in HSE06 is almost never as stable as charge +1, except in Ga-rich films with no In.", "r²SCAN": 38.8, "LAK": 39.1, "HSE06": 40.1}, {"member": "cell 7, site 131, Ga 63 (4 O and 1 H)", "note": "Its form lies over another that a wider search found at its site. Its form is of a sort that in HSE06 is almost never as stable as charge +1, except in Ga-rich films with no In.", "r²SCAN": 33.4, "LAK": 33.8, "HSE06": 34.2}, {"member": "cell 7, site 89, Ga 70 (3 O and 1 H)", "note": "Its form leaves a lasting rearrangement of the film. Its form is of a sort that in HSE06 is almost never as stable as charge +1, except in Ga-rich films with no In.", "r²SCAN": 18.6, "LAK": 18.5, "HSE06": 19.0}, {"member": "cell 8, site 115, Ga 59 (3 O and 1 H)", "note": "Its form leaves a lasting rearrangement of the film. Its form is of a sort that in HSE06 is almost never as stable as charge +1, except in Ga-rich films with no In.", "r²SCAN": 22.2, "LAK": 22.1, "HSE06": 22.8}, {"member": "cell 8, site 72, Ga 69 (4 O and 1 H)", "note": "Its form is of a sort that in HSE06 is almost never as stable as charge +1, except in Ga-rich films with no In.", "r²SCAN": 33.1, "LAK": 33.3, "HSE06": 34.0}]}, {"quantity": "the size of ²H's C_Q at an H on metal at charge −1 (with two electrons trapped on metals), in MHz", "methods_and_checks": ["Plane-wave PAW DFT in VASP 6.6.1, with the potentials In_d, Ga_d_GW, Zn, O and H, at 450 eV, in a periodic amorphous cell of about 72 metal atoms, made self-consistent at the one k-point (¼, ¼, ¼). Each run begins with a rough one in PBEsol, which in a charged cell gives a BRMIX warning, as it starts from neutral atoms. Every run is a single point at a structure that r²SCAN relaxed in our DFT code, in a cell that a learned potential had quenched. A defect's structure is a minimum from a search about one site. It needn't be the lowest there, nor its charge the stable one. The cell has one defect for about 100 O, and a uniform background cancels any charge. Its O are matched to the perfect film's by the least movement, which also names any vacant site, and a distance from the defect is from the nearest of that site and its H. r²SCAN and LAK are meta-GGAs, and HSE06 is a screened hybrid. A quadrupole coupling, as NMR sees it, is C_Q = eQV_zz/h, where V_zz is the largest principal value in size of the electric field gradient at the nucleus, with the atoms at rest and no spin. η is that tensor's asymmetry, from 0 to 1, and near 1 the sign of C_Q means little. Q is 2.85783 for ²H, −25.58 for ¹⁷O, 772 for ¹¹⁵In, 107 for ⁷¹Ga and 122 for ⁶⁷Zn, in mb (Pyykkö, Mol. Phys. 116, 1328, 2018), the last good to 8%. The cores are frozen, so their polarisation is left out. The atoms described are any H, any hydroxyl's O, the nearest metal to any H on metal and, where electrons are trapped, the nearby metal or pair of metals whose spheres gain most s electrons in r²SCAN. Beside an H, those must also match the metals that hold the electrons in our DFT code. If that leaves no O or no metal, the most changed one is added, which is that within 4 Å whose 1s level the defect moves most, up or down. In, Ga and Zn count as bonded to O within 2.65, 2.35 and 2.5 Å, and to H within 2.45, 2.2 and 2.25, and H to O within 1.3. Against PySCF's r²SCAN with all electrons in 11 small molecules, the gradients at In, Ga and Zn were on average 10 to 12% too small with the usual potentials, and 2 to 4% with semicore ones, which free the next s and p shells. With either they were about 4% too small at O, and 3% too large at H. In four cells of amorphous InGaZnO₄, semicore potentials raised In's by 10%, Ga's by 9% and Zn's by 4%. No value here is corrected for that. In five defects' cells with the usual potentials, a cutoff of 600 eV or four k-points moved an element's in r²SCAN by under 1% on average. No larger cell was tried, and no second code has repeated a film. Against seven measured couplings of Zn, Ga and O in crystalline oxides and hydroxides, r²SCAN's median miss was 20%, which misses our bar of 15%, LAK's 20% and HSE06's 18%. r²SCAN's were 20 to 26% too small at three Ga, 43% at the one Zn, and up to 17% too large at three O. With semicore potentials, which we tried afterwards, its median miss was 18%. We found none at In or H, or in a film."], "members": [{"note": "Its form is of a sort that in HSE06 is almost never as stable as charge +1, except in Ga-rich films with no In.", "r²SCAN": 0.083, "LAK": 0.087, "HSE06": 0.085}, {"note": "Its form is of a sort that in HSE06 is almost never as stable as charge +1, except in Ga-rich films with no In.", "r²SCAN": 0.082, "LAK": 0.085, "HSE06": 0.085}, {"note": "Its form is of a sort that in HSE06 is almost never as stable as charge +1, except in Ga-rich films with no In. Its form relaxes to another structure in HSE06.", "r²SCAN": 0.087, "LAK": 0.091, "HSE06": 0.088}, {"note": "Its form lies over another that a wider search found at its site. Its form is of a sort that in HSE06 is almost never as stable as charge +1, except in Ga-rich films with no In.", "r²SCAN": 0.055, "LAK": 0.057, "HSE06": 0.056}, {"note": "Its form lies over another that a wider search found at its site. Its form is of a sort that in HSE06 is almost never as stable as charge +1, except in Ga-rich films with no In.", "r²SCAN": 0.083, "LAK": 0.086, "HSE06": 0.086}, {"note": "Its form is shallow in r²SCAN, and may ionise in a larger cell. Its form lies over another that a wider search found at its site. Its form is of a sort that in HSE06 is almost never as stable as charge +1, except in Ga-rich films with no In.", "r²SCAN": 0.044, "LAK": 0.045, "HSE06": 0.045}, {"note": "Its form is of a sort that in HSE06 is almost never as stable as charge +1, except in Ga-rich films with no In.", "r²SCAN": 0.088, "LAK": 0.091, "HSE06": 0.092}, {"note": "Its form lies over another that a wider search found at its site. Its form is of a sort that in HSE06 is almost never as stable as charge +1, except in Ga-rich films with no In.", "r²SCAN": 0.04, "LAK": 0.042, "HSE06": 0.042}, {"note": "Its form lies over another that a wider search found at its site. Its form is of a sort that in HSE06 is almost never as stable as charge +1, except in Ga-rich films with no In.", "r²SCAN": 0.086, "LAK": 0.09, "HSE06": 0.087}, {"note": "Its form is shallow in r²SCAN, and may ionise in a larger cell. Its form is of a sort that in HSE06 is almost never as stable as charge +1, except in Ga-rich films with no In.", "r²SCAN": 0.074, "LAK": 0.078, "HSE06": 0.075}, {"note": "Its form is shallow in r²SCAN, and may ionise in a larger cell. Its form lies over another that a wider search found at its site. Its form is of a sort that in HSE06 is almost never as stable as charge +1, except in Ga-rich films with no In.", "r²SCAN": 0.064, "LAK": 0.066, "HSE06": 0.065}, {"note": "Its form lies over another that a wider search found at its site. Its form is of a sort that in HSE06 is almost never as stable as charge +1, except in Ga-rich films with no In.", "r²SCAN": 0.094, "LAK": 0.097, "HSE06": 0.097}, {"note": "Its form is shallow in r²SCAN, and may ionise in a larger cell. Its form is of a sort that in HSE06 is almost never as stable as charge +1, except in Ga-rich films with no In.", "r²SCAN": 0.082, "LAK": 0.084, "HSE06": 0.086}, {"note": "Its form is of a sort that in HSE06 is almost never as stable as charge +1, except in Ga-rich films with no In.", "r²SCAN": 0.077, "LAK": 0.08, "HSE06": 0.078}, {"note": "Its form leaves a lasting rearrangement of the film. Its form is of a sort that in HSE06 is almost never as stable as charge +1, except in Ga-rich films with no In.", "r²SCAN": 0.068, "LAK": 0.071, "HSE06": 0.071}, {"note": "Its form is of a sort that in HSE06 is almost never as stable as charge +1, except in Ga-rich films with no In.", "r²SCAN": 0.09, "LAK": 0.094, "HSE06": 0.091}, {"note": "Its form is of a sort that in HSE06 is almost never as stable as charge +1, except in Ga-rich films with no In.", "r²SCAN": 0.083, "LAK": 0.086, "HSE06": 0.083}, {"note": "Its form lies over another that a wider search found at its site. Its form is of a sort that in HSE06 is almost never as stable as charge +1, except in Ga-rich films with no In.", "r²SCAN": 0.047, "LAK": 0.049, "HSE06": 0.048}, {"note": "Its form is of a sort that in HSE06 is almost never as stable as charge +1, except in Ga-rich films with no In.", "r²SCAN": 0.047, "LAK": 0.048, "HSE06": 0.049}, {"note": "Its form leaves a lasting rearrangement of the film. Its form lies over another that a wider search found at its site. Its form is of a sort that in HSE06 is almost never as stable as charge +1, except in Ga-rich films with no In.", "r²SCAN": 0.085, "LAK": 0.088, "HSE06": 0.086}, {"note": "Its form lies over another that a wider search found at its site. Its form is of a sort that in HSE06 is almost never as stable as charge +1, except in Ga-rich films with no In.", "r²SCAN": 0.073, "LAK": 0.076, "HSE06": 0.074}, {"note": "Its form leaves a lasting rearrangement of the film. Its form is of a sort that in HSE06 is almost never as stable as charge +1, except in Ga-rich films with no In.", "r²SCAN": 0.084, "LAK": 0.088, "HSE06": 0.086}, {"note": "Its form leaves a lasting rearrangement of the film. Its form is of a sort that in HSE06 is almost never as stable as charge +1, except in Ga-rich films with no In.", "r²SCAN": 0.078, "LAK": 0.082, "HSE06": 0.079}, {"note": "Its form is of a sort that in HSE06 is almost never as stable as charge +1, except in Ga-rich films with no In.", "r²SCAN": 0.076, "LAK": 0.08, "HSE06": 0.077}, {"note": "Its form lies over another that a wider search found at its site. Its form is of a sort that in HSE06 is almost never as stable as charge +1, except in Ga-rich films with no In.", "LAK": 0.072}]}, {"quantity": "the size of ²H's C_Q at an H on metal at charge +1, in MHz", "methods_and_checks": ["Plane-wave PAW DFT in VASP 6.6.1, with the potentials In_d, Ga_d_GW, Zn, O and H, at 450 eV, in a periodic amorphous cell of about 72 metal atoms, made self-consistent at the one k-point (¼, ¼, ¼). Each run begins with a rough one in PBEsol, which in a charged cell gives a BRMIX warning, as it starts from neutral atoms. Every run is a single point at a structure that r²SCAN relaxed in our DFT code, in a cell that a learned potential had quenched. A defect's structure is a minimum from a search about one site. It needn't be the lowest there, nor its charge the stable one. The cell has one defect for about 100 O, and a uniform background cancels any charge. Its O are matched to the perfect film's by the least movement, which also names any vacant site, and a distance from the defect is from the nearest of that site and its H. r²SCAN and LAK are meta-GGAs, and HSE06 is a screened hybrid. A quadrupole coupling, as NMR sees it, is C_Q = eQV_zz/h, where V_zz is the largest principal value in size of the electric field gradient at the nucleus, with the atoms at rest and no spin. η is that tensor's asymmetry, from 0 to 1, and near 1 the sign of C_Q means little. Q is 2.85783 for ²H, −25.58 for ¹⁷O, 772 for ¹¹⁵In, 107 for ⁷¹Ga and 122 for ⁶⁷Zn, in mb (Pyykkö, Mol. Phys. 116, 1328, 2018), the last good to 8%. The cores are frozen, so their polarisation is left out. The atoms described are any H, any hydroxyl's O, the nearest metal to any H on metal and, where electrons are trapped, the nearby metal or pair of metals whose spheres gain most s electrons in r²SCAN. Beside an H, those must also match the metals that hold the electrons in our DFT code. If that leaves no O or no metal, the most changed one is added, which is that within 4 Å whose 1s level the defect moves most, up or down. In, Ga and Zn count as bonded to O within 2.65, 2.35 and 2.5 Å, and to H within 2.45, 2.2 and 2.25, and H to O within 1.3. Against PySCF's r²SCAN with all electrons in 11 small molecules, the gradients at In, Ga and Zn were on average 10 to 12% too small with the usual potentials, and 2 to 4% with semicore ones, which free the next s and p shells. With either they were about 4% too small at O, and 3% too large at H. In four cells of amorphous InGaZnO₄, semicore potentials raised In's by 10%, Ga's by 9% and Zn's by 4%. No value here is corrected for that. In five defects' cells with the usual potentials, a cutoff of 600 eV or four k-points moved an element's in r²SCAN by under 1% on average. No larger cell was tried, and no second code has repeated a film. Against seven measured couplings of Zn, Ga and O in crystalline oxides and hydroxides, r²SCAN's median miss was 20%, which misses our bar of 15%, LAK's 20% and HSE06's 18%. r²SCAN's were 20 to 26% too small at three Ga, 43% at the one Zn, and up to 17% too large at three O. With semicore potentials, which we tried afterwards, its median miss was 18%. We found none at In or H, or in a film."], "members": [{"r²SCAN": 0.051, "LAK": 0.052, "HSE06": 0.052}, {"note": "Its form leaves a lasting rearrangement of the film.", "r²SCAN": 0.055, "LAK": 0.056, "HSE06": 0.057}, {"note": "Its form lies over another that a wider search found at its site."}, {"r²SCAN": 0.05, "LAK": 0.052, "HSE06": 0.052}, {"LAK": 0.071, "HSE06": 0.071}, {"r²SCAN": 0.04, "LAK": 0.041, "HSE06": 0.041}, {"r²SCAN": 0.075, "LAK": 0.077, "HSE06": 0.076}, {"r²SCAN": 0.053, "LAK": 0.056, "HSE06": 0.055}, {"r²SCAN": 0.081, "LAK": 0.085, "HSE06": 0.083}, {"LAK": 0.072, "HSE06": 0.072}, {"r²SCAN": 0.09, "LAK": 0.093, "HSE06": 0.09}, {"r²SCAN": 0.066, "LAK": 0.068}, {"r²SCAN": 0.087, "LAK": 0.09, "HSE06": 0.087}, {"r²SCAN": 0.043, "LAK": 0.045, "HSE06": 0.045}, {"note": "Its form relaxes to another structure in HSE06.", "r²SCAN": 0.063, "LAK": 0.066, "HSE06": 0.064}, {"r²SCAN": 0.078, "LAK": 0.081, "HSE06": 0.079}, {"r²SCAN": 0.062, "LAK": 0.064, "HSE06": 0.065}, {"r²SCAN": 0.088, "LAK": 0.091, "HSE06": 0.09}, {"note": "Its form lies over another that a wider search found at its site.", "r²SCAN": 0.072, "LAK": 0.075, "HSE06": 0.072}, {"r²SCAN": 0.097, "LAK": 0.101, "HSE06": 0.1}, {"note": "Its form leaves a lasting rearrangement of the film.", "r²SCAN": 0.063, "LAK": 0.066, "HSE06": 0.064}, {"r²SCAN": 0.076, "LAK": 0.079, "HSE06": 0.077}, {"r²SCAN": 0.091, "LAK": 0.095, "HSE06": 0.094}, {"r²SCAN": 0.077, "LAK": 0.08, "HSE06": 0.077}]}, {"quantity": "the size of ¹¹⁵In's C_Q at a metal with a share of the trapped electrons at charge −1 (with two electrons trapped on metals), in MHz", "methods_and_checks": ["Plane-wave PAW DFT in VASP 6.6.1, with the potentials In_d, Ga_d_GW, Zn, O and H, at 450 eV, in a periodic amorphous cell of about 72 metal atoms, made self-consistent at the one k-point (¼, ¼, ¼). Each run begins with a rough one in PBEsol, which in a charged cell gives a BRMIX warning, as it starts from neutral atoms. Every run is a single point at a structure that r²SCAN relaxed in our DFT code, in a cell that a learned potential had quenched. A defect's structure is a minimum from a search about one site. It needn't be the lowest there, nor its charge the stable one. The cell has one defect for about 100 O, and a uniform background cancels any charge. Its O are matched to the perfect film's by the least movement, which also names any vacant site, and a distance from the defect is from the nearest of that site and its H. r²SCAN and LAK are meta-GGAs, and HSE06 is a screened hybrid. A quadrupole coupling, as NMR sees it, is C_Q = eQV_zz/h, where V_zz is the largest principal value in size of the electric field gradient at the nucleus, with the atoms at rest and no spin. η is that tensor's asymmetry, from 0 to 1, and near 1 the sign of C_Q means little. Q is 2.85783 for ²H, −25.58 for ¹⁷O, 772 for ¹¹⁵In, 107 for ⁷¹Ga and 122 for ⁶⁷Zn, in mb (Pyykkö, Mol. Phys. 116, 1328, 2018), the last good to 8%. The cores are frozen, so their polarisation is left out. The atoms described are any H, any hydroxyl's O, the nearest metal to any H on metal and, where electrons are trapped, the nearby metal or pair of metals whose spheres gain most s electrons in r²SCAN. Beside an H, those must also match the metals that hold the electrons in our DFT code. If that leaves no O or no metal, the most changed one is added, which is that within 4 Å whose 1s level the defect moves most, up or down. In, Ga and Zn count as bonded to O within 2.65, 2.35 and 2.5 Å, and to H within 2.45, 2.2 and 2.25, and H to O within 1.3. Against PySCF's r²SCAN with all electrons in 11 small molecules, the gradients at In, Ga and Zn were on average 10 to 12% too small with the usual potentials, and 2 to 4% with semicore ones, which free the next s and p shells. With either they were about 4% too small at O, and 3% too large at H. In four cells of amorphous InGaZnO₄, semicore potentials raised In's by 10%, Ga's by 9% and Zn's by 4%. No value here is corrected for that. In five defects' cells with the usual potentials, a cutoff of 600 eV or four k-points moved an element's in r²SCAN by under 1% on average. No larger cell was tried, and no second code has repeated a film. Against seven measured couplings of Zn, Ga and O in crystalline oxides and hydroxides, r²SCAN's median miss was 20%, which misses our bar of 15%, LAK's 20% and HSE06's 18%. r²SCAN's were 20 to 26% too small at three Ga, 43% at the one Zn, and up to 17% too large at three O. With semicore potentials, which we tried afterwards, its median miss was 18%. We found none at In or H, or in a film."], "members": [{"member": "cell 1, site 135, In 16 (3 O and 1 H)", "note": "Its form is of a sort that in HSE06 is almost never as stable as charge +1, except in Ga-rich films with no In.", "r²SCAN": 260.0, "LAK": 270.0, "HSE06": 273.0}, {"member": "cell 1, site 140, In 22 (3 O)", "note": "Its form is of a sort that in HSE06 is almost never as stable as charge +1, except in Ga-rich films with no In.", "r²SCAN": 489.0, "LAK": 491.0, "HSE06": 517.0}, {"member": "cell 1, site 140, In 5 (5 O)", "note": "Its form is of a sort that in HSE06 is almost never as stable as charge +1, except in Ga-rich films with no In.", "r²SCAN": 308.0, "LAK": 315.0, "HSE06": 326.0}, {"note": "Its form is of a sort that in HSE06 is almost never as stable as charge +1, except in Ga-rich films with no In. Its form relaxes to another structure in HSE06.", "r²SCAN": 125.0, "LAK": 136.0, "HSE06": 134.0}, {"member": "cell 2, site 159, In 17 (4 O)", "note": "Its form lies over another that a wider search found at its site. Its form is of a sort that in HSE06 is almost never as stable as charge +1, except in Ga-rich films with no In.", "r²SCAN": 269.0, "LAK": 270.0, "HSE06": 280.0}, {"member": "cell 2, site 159, In 20 (4 O)", "note": "Its form lies over another that a wider search found at its site. Its form is of a sort that in HSE06 is almost never as stable as charge +1, except in Ga-rich films with no In.", "r²SCAN": 251.0, "LAK": 249.0, "HSE06": 263.0}, {"member": "cell 2, site 164, In 1 (3 O)", "note": "Its form lies over another that a wider search found at its site. Its form is of a sort that in HSE06 is almost never as stable as charge +1, except in Ga-rich films with no In.", "r²SCAN": 392.0, "LAK": 403.0, "HSE06": 417.0}, {"member": "cell 2, site 166, In 0 (5 O)", "note": "Its form is shallow in r²SCAN, and may ionise in a larger cell. Its form lies over another that a wider search found at its site. Its form is of a sort that in HSE06 is almost never as stable as charge +1, except in Ga-rich films with no In.", "r²SCAN": 175.0, "LAK": 183.0, "HSE06": 190.0}, {"member": "cell 2, site 166, In 12 (4 O)", "note": "Its form is shallow in r²SCAN, and may ionise in a larger cell. Its form lies over another that a wider search found at its site. Its form is of a sort that in HSE06 is almost never as stable as charge +1, except in Ga-rich films with no In.", "r²SCAN": 207.0, "LAK": 225.0, "HSE06": 231.0}, {"member": "cell 3, site 121, In 16 (4 O)", "note": "Its form is of a sort that in HSE06 is almost never as stable as charge +1, except in Ga-rich films with no In.", "r²SCAN": 290.0, "LAK": 304.0, "HSE06": 312.0}, {"member": "cell 3, site 99, In 8 (4 O)", "note": "Its form lies over another that a wider search found at its site. Its form is of a sort that in HSE06 is almost never as stable as charge +1, except in Ga-rich films with no In.", "r²SCAN": 390.0, "LAK": 396.0, "HSE06": 409.0}, {"member": "cell 4, site 116, In 18 (4 O)", "note": "Its form is shallow in r²SCAN, and may ionise in a larger cell. Its form is of a sort that in HSE06 is almost never as stable as charge +1, except in Ga-rich films with no In.", "r²SCAN": 210.0, "LAK": 216.0, "HSE06": 223.0}, {"member": "cell 4, site 116, In 22 (3 O and 1 H)", "note": "Its form is shallow in r²SCAN, and may ionise in a larger cell. Its form is of a sort that in HSE06 is almost never as stable as charge +1, except in Ga-rich films with no In.", "r²SCAN": 322.0, "LAK": 340.0, "HSE06": 346.0}, {"member": "cell 4, site 120, In 10 (5 O)", "note": "Its form is shallow in r²SCAN, and may ionise in a larger cell. Its form lies over another that a wider search found at its site. Its form is of a sort that in HSE06 is almost never as stable as charge +1, except in Ga-rich films with no In.", "r²SCAN": 317.0, "LAK": 320.0, "HSE06": 335.0}, {"member": "cell 4, site 120, In 18 (4 O)", "note": "Its form is shallow in r²SCAN, and may ionise in a larger cell. Its form lies over another that a wider search found at its site. Its form is of a sort that in HSE06 is almost never as stable as charge +1, except in Ga-rich films with no In.", "r²SCAN": 158.0, "LAK": 167.0, "HSE06": 172.0}, {"member": "cell 4, site 93, In 6 (5 O)", "note": "Its form lies over another that a wider search found at its site. Its form is of a sort that in HSE06 is almost never as stable as charge +1, except in Ga-rich films with no In.", "r²SCAN": 380.0, "LAK": 380.0, "HSE06": 399.0}, {"member": "cell 4, site 93, from a later search, In 6 (3 O)", "note": "Its form is shallow in r²SCAN, and may ionise in a larger cell. Its form is of a sort that in HSE06 is almost never as stable as charge +1, except in Ga-rich films with no In.", "r²SCAN": 394.0, "LAK": 398.0, "HSE06": 415.0}, {"member": "cell 5, site 73, In 1 (4 O)", "note": "Its form is of a sort that in HSE06 is almost never as stable as charge +1, except in Ga-rich films with no In.", "r²SCAN": 358.0, "LAK": 369.0, "HSE06": 377.0}, {"member": "cell 5, site 73, In 4 (4 O)", "note": "Its form is of a sort that in HSE06 is almost never as stable as charge +1, except in Ga-rich films with no In.", "r²SCAN": 276.0, "LAK": 278.0, "HSE06": 288.0}, {"member": "cell 5, site 80, In 17 (4 O)", "note": "Its form leaves a lasting rearrangement of the film. Its form is of a sort that in HSE06 is almost never as stable as charge +1, except in Ga-rich films with no In.", "r²SCAN": 486.0, "LAK": 496.0, "HSE06": 517.0}, {"member": "cell 5, site 87, In 12 (3 O)", "note": "Its form is of a sort that in HSE06 is almost never as stable as charge +1, except in Ga-rich films with no In.", "r²SCAN": 304.0, "LAK": 320.0, "HSE06": 324.0}, {"member": "cell 5, site 87, In 13 (5 O)", "note": "Its form is of a sort that in HSE06 is almost never as stable as charge +1, except in Ga-rich films with no In.", "r²SCAN": 192.0, "LAK": 203.0, "HSE06": 205.0}, {"member": "cell 6, site 135, In 5 (4 O)", "note": "Its form is of a sort that in HSE06 is almost never as stable as charge +1, except in Ga-rich films with no In.", "r²SCAN": 211.0, "LAK": 217.0, "HSE06": 226.0}, {"member": "cell 7, site 131, In 15 (4 O)", "note": "Its form lies over another that a wider search found at its site. Its form is of a sort that in HSE06 is almost never as stable as charge +1, except in Ga-rich films with no In.", "r²SCAN": 320.0, "LAK": 326.0, "HSE06": 339.0}, {"member": "cell 7, site 89, In 1 (3 O)", "note": "Its form leaves a lasting rearrangement of the film. Its form is of a sort that in HSE06 is almost never as stable as charge +1, except in Ga-rich films with no In.", "r²SCAN": 412.0, "LAK": 425.0, "HSE06": 434.0}, {"member": "cell 8, site 115, In 19 (2 O)", "note": "Its form leaves a lasting rearrangement of the film. Its form is of a sort that in HSE06 is almost never as stable as charge +1, except in Ga-rich films with no In.", "r²SCAN": 396.0, "LAK": 397.0, "HSE06": 402.0}, {"member": "cell 8, site 72, In 5 (4 O)", "note": "Its form is of a sort that in HSE06 is almost never as stable as charge +1, except in Ga-rich films with no In.", "r²SCAN": 196.0, "LAK": 210.0, "HSE06": 209.0}, {"member": "cell 8, site 95, In 16 (4 O and 1 H)", "note": "Its form lies over another that a wider search found at its site. Its form is of a sort that in HSE06 is almost never as stable as charge +1, except in Ga-rich films with no In.", "r²SCAN": 215.0, "LAK": 225.0, "HSE06": 232.0}], "agreement": {"margin": 2.0, "all methods": {"on_each_member's_sign": {"agree": 28, "disagree": 0}, "on_each_pair's_order": {"agree": 363, "disagree": 6, "too_close_to_tell": 9}}, "LAK against r²SCAN": {"on_each_member's_sign": {"agree": 28, "disagree": 0}, "on_each_pair's_order": {"agree": 363, "disagree": 5, "too_close_to_tell": 10}, "mean_difference": 8.07, "mean_absolute_difference_as_percent_of_the_mean_size": 2.8, "mean_absolute_difference_in_changes_between_members_as_percent_of_their_mean_size": 5.6}, "HSE06 against r²SCAN": {"on_each_member's_sign": {"agree": 28, "disagree": 0}, "on_each_pair's_order": {"agree": 366, "disagree": 4, "too_close_to_tell": 8}, "mean_difference": 17.6, "mean_absolute_difference_as_percent_of_the_mean_size": 5.9, "mean_absolute_difference_in_changes_between_members_as_percent_of_their_mean_size": 5.9}}}, {"quantity": "the size of ¹¹⁵In's C_Q at the nearest metal to an H on metal at charge +1, in MHz", "methods_and_checks": ["Plane-wave PAW DFT in VASP 6.6.1, with the potentials In_d, Ga_d_GW, Zn, O and H, at 450 eV, in a periodic amorphous cell of about 72 metal atoms, made self-consistent at the one k-point (¼, ¼, ¼). Each run begins with a rough one in PBEsol, which in a charged cell gives a BRMIX warning, as it starts from neutral atoms. Every run is a single point at a structure that r²SCAN relaxed in our DFT code, in a cell that a learned potential had quenched. A defect's structure is a minimum from a search about one site. It needn't be the lowest there, nor its charge the stable one. The cell has one defect for about 100 O, and a uniform background cancels any charge. Its O are matched to the perfect film's by the least movement, which also names any vacant site, and a distance from the defect is from the nearest of that site and its H. r²SCAN and LAK are meta-GGAs, and HSE06 is a screened hybrid. A quadrupole coupling, as NMR sees it, is C_Q = eQV_zz/h, where V_zz is the largest principal value in size of the electric field gradient at the nucleus, with the atoms at rest and no spin. η is that tensor's asymmetry, from 0 to 1, and near 1 the sign of C_Q means little. Q is 2.85783 for ²H, −25.58 for ¹⁷O, 772 for ¹¹⁵In, 107 for ⁷¹Ga and 122 for ⁶⁷Zn, in mb (Pyykkö, Mol. Phys. 116, 1328, 2018), the last good to 8%. The cores are frozen, so their polarisation is left out. The atoms described are any H, any hydroxyl's O, the nearest metal to any H on metal and, where electrons are trapped, the nearby metal or pair of metals whose spheres gain most s electrons in r²SCAN. Beside an H, those must also match the metals that hold the electrons in our DFT code. If that leaves no O or no metal, the most changed one is added, which is that within 4 Å whose 1s level the defect moves most, up or down. In, Ga and Zn count as bonded to O within 2.65, 2.35 and 2.5 Å, and to H within 2.45, 2.2 and 2.25, and H to O within 1.3. Against PySCF's r²SCAN with all electrons in 11 small molecules, the gradients at In, Ga and Zn were on average 10 to 12% too small with the usual potentials, and 2 to 4% with semicore ones, which free the next s and p shells. With either they were about 4% too small at O, and 3% too large at H. In four cells of amorphous InGaZnO₄, semicore potentials raised In's by 10%, Ga's by 9% and Zn's by 4%. No value here is corrected for that. In five defects' cells with the usual potentials, a cutoff of 600 eV or four k-points moved an element's in r²SCAN by under 1% on average. No larger cell was tried, and no second code has repeated a film. Against seven measured couplings of Zn, Ga and O in crystalline oxides and hydroxides, r²SCAN's median miss was 20%, which misses our bar of 15%, LAK's 20% and HSE06's 18%. r²SCAN's were 20 to 26% too small at three Ga, 43% at the one Zn, and up to 17% too large at three O. With semicore potentials, which we tried afterwards, its median miss was 18%. We found none at In or H, or in a film."], "members": [{"member": "cell 1, site 135, In 16 (4 O and 1 H)", "r²SCAN": 276.0, "LAK": 272.0, "HSE06": 287.0}, {"member": "cell 1, site 140, In 5 (4 O and 1 H)", "note": "Its form leaves a lasting rearrangement of the film.", "r²SCAN": 117.0, "LAK": 116.0, "HSE06": 125.0}, {"member": "cell 2, site 159, In 17 (6 O and 1 H)", "r²SCAN": 232.0, "LAK": 228.0, "HSE06": 243.0}], "agreement": {"margin": 2.0, "all methods": {"on_each_member's_sign": {"agree": 3, "disagree": 0}, "on_each_pair's_order": {"agree": 3, "disagree": 0}}, "LAK against r²SCAN": {"on_each_member's_sign": {"agree": 3, "disagree": 0}, "on_each_pair's_order": {"agree": 3, "disagree": 0}, "mean_difference": -3.0, "mean_absolute_difference_as_percent_of_the_mean_size": 1.4, "mean_absolute_difference_in_changes_between_members_as_percent_of_their_mean_size": 1.9}, "HSE06 against r²SCAN": {"on_each_member's_sign": {"agree": 3, "disagree": 0}, "on_each_pair's_order": {"agree": 3, "disagree": 0}, "mean_difference": 10.0, "mean_absolute_difference_as_percent_of_the_mean_size": 4.8, "mean_absolute_difference_in_changes_between_members_as_percent_of_their_mean_size": 1.9}}}, {"quantity": "the size of ¹⁷O's C_Q at the most changed O within 4 Å at charge +1, in MHz", "methods_and_checks": ["Plane-wave PAW DFT in VASP 6.6.1, with the potentials In_d, Ga_d_GW, Zn, O and H, at 450 eV, in a periodic amorphous cell of about 72 metal atoms, made self-consistent at the one k-point (¼, ¼, ¼). Each run begins with a rough one in PBEsol, which in a charged cell gives a BRMIX warning, as it starts from neutral atoms. Every run is a single point at a structure that r²SCAN relaxed in our DFT code, in a cell that a learned potential had quenched. A defect's structure is a minimum from a search about one site. It needn't be the lowest there, nor its charge the stable one. The cell has one defect for about 100 O, and a uniform background cancels any charge. Its O are matched to the perfect film's by the least movement, which also names any vacant site, and a distance from the defect is from the nearest of that site and its H. r²SCAN and LAK are meta-GGAs, and HSE06 is a screened hybrid. A quadrupole coupling, as NMR sees it, is C_Q = eQV_zz/h, where V_zz is the largest principal value in size of the electric field gradient at the nucleus, with the atoms at rest and no spin. η is that tensor's asymmetry, from 0 to 1, and near 1 the sign of C_Q means little. Q is 2.85783 for ²H, −25.58 for ¹⁷O, 772 for ¹¹⁵In, 107 for ⁷¹Ga and 122 for ⁶⁷Zn, in mb (Pyykkö, Mol. Phys. 116, 1328, 2018), the last good to 8%. The cores are frozen, so their polarisation is left out. The atoms described are any H, any hydroxyl's O, the nearest metal to any H on metal and, where electrons are trapped, the nearby metal or pair of metals whose spheres gain most s electrons in r²SCAN. Beside an H, those must also match the metals that hold the electrons in our DFT code. If that leaves no O or no metal, the most changed one is added, which is that within 4 Å whose 1s level the defect moves most, up or down. In, Ga and Zn count as bonded to O within 2.65, 2.35 and 2.5 Å, and to H within 2.45, 2.2 and 2.25, and H to O within 1.3. Against PySCF's r²SCAN with all electrons in 11 small molecules, the gradients at In, Ga and Zn were on average 10 to 12% too small with the usual potentials, and 2 to 4% with semicore ones, which free the next s and p shells. With either they were about 4% too small at O, and 3% too large at H. In four cells of amorphous InGaZnO₄, semicore potentials raised In's by 10%, Ga's by 9% and Zn's by 4%. No value here is corrected for that. In five defects' cells with the usual potentials, a cutoff of 600 eV or four k-points moved an element's in r²SCAN by under 1% on average. No larger cell was tried, and no second code has repeated a film. Against seven measured couplings of Zn, Ga and O in crystalline oxides and hydroxides, r²SCAN's median miss was 20%, which misses our bar of 15%, LAK's 20% and HSE06's 18%. r²SCAN's were 20 to 26% too small at three Ga, 43% at the one Zn, and up to 17% too large at three O. With semicore potentials, which we tried afterwards, its median miss was 18%. We found none at In or H, or in a film."], "members": [{"member": "cell 1, site 135, O 123 (InGa3)", "r²SCAN": 3.27, "LAK": 3.17, "HSE06": 3.3}, {"member": "cell 1, site 140, O 178 (InGa2)", "note": "Its form leaves a lasting rearrangement of the film.", "r²SCAN": 5.44, "LAK": 5.06, "HSE06": 5.68}, {"note": "Its form lies over another that a wider search found at its site."}, {"member": "cell 2, site 159, O 79 (In2Ga)", "r²SCAN": 5.5, "LAK": 4.98, "HSE06": 5.8}, {"member": "cell 2, site 164, O 157 (InGa2)", "r²SCAN": 6.72, "LAK": 6.39, "HSE06": 6.92}, {"member": "cell 2, site 166, O 95 (Ga3)", "r²SCAN": 5.45, "LAK": 5.14, "HSE06": 5.59}, {"member": "cell 3, site 121, O 84 (InGa2)", "r²SCAN": 4.85, "LAK": 4.55, "HSE06": 5.02}, {"member": "cell 3, site 164, O 122 (InGa2)", "r²SCAN": 5.6, "LAK": 5.19, "HSE06": 5.84}, {"member": "cell 3, site 99, O 156 (InGa2)", "r²SCAN": 4.03, "LAK": 3.77, "HSE06": 4.21}, {"member": "cell 4, site 116, O 136 (InGa2)", "r²SCAN": 4.68, "LAK": 4.37, "HSE06": 4.84}, {"member": "cell 4, site 120, O 175 (Ga3)", "r²SCAN": 6.32, "LAK": 5.93, "HSE06": 6.56}, {"member": "cell 4, site 93, O 141 (Ga3)", "r²SCAN": 5.14, "LAK": 4.77, "HSE06": 5.35}, {"member": "cell 5, site 73, O 103 (Ga3)", "r²SCAN": 5.61, "LAK": 5.37, "HSE06": 5.75}, {"member": "cell 5, site 80, O 167 (In2Ga2)", "r²SCAN": 2.34, "LAK": 2.32, "HSE06": 2.37}, {"member": "cell 5, site 87, O 101 (InGa2)", "note": "Its form relaxes to another structure in HSE06.", "r²SCAN": 5.64, "LAK": 5.22, "HSE06": 5.89}, {"member": "cell 6, site 135, O 123 (In2Ga)", "r²SCAN": 4.79, "LAK": 4.41, "HSE06": 5.01}, {"member": "cell 6, site 160, O 120 (InGa2)", "r²SCAN": 3.94, "LAK": 3.75, "HSE06": 4.04}, {"member": "cell 6, site 92, O 121 (Ga3)", "r²SCAN": 4.21, "LAK": 3.96, "HSE06": 4.36}, {"member": "cell 7, site 105, O 129 (In2Ga2)", "note": "Its form lies over another that a wider search found at its site.", "r²SCAN": 2.15, "LAK": 2.01, "HSE06": 2.27}, {"member": "cell 7, site 131, O 170 (In2Ga2)", "r²SCAN": 2.65, "LAK": 2.61, "HSE06": 2.68}, {"member": "cell 7, site 89, O 114 (Ga3)", "note": "Its form leaves a lasting rearrangement of the film.", "r²SCAN": 6.21, "LAK": 5.9, "HSE06": 6.37}, {"member": "cell 8, site 115, O 143 (In2Ga)", "r²SCAN": 6.34, "LAK": 6.0, "HSE06": 6.52}, {"member": "cell 8, site 72, O 120 (InGa2)", "r²SCAN": 4.89, "LAK": 4.5, "HSE06": 5.13}, {"member": "cell 8, site 95, O 144 (InGa2)", "r²SCAN": 4.34, "LAK": 4.05, "HSE06": 4.52}]}, {"quantity": "the size of ¹⁷O's C_Q at the most changed O within 4 Å at charge −1 (with two electrons trapped on metals), in MHz", "methods_and_checks": ["Plane-wave PAW DFT in VASP 6.6.1, with the potentials In_d, Ga_d_GW, Zn, O and H, at 450 eV, in a periodic amorphous cell of about 72 metal atoms, made self-consistent at the one k-point (¼, ¼, ¼). Each run begins with a rough one in PBEsol, which in a charged cell gives a BRMIX warning, as it starts from neutral atoms. Every run is a single point at a structure that r²SCAN relaxed in our DFT code, in a cell that a learned potential had quenched. A defect's structure is a minimum from a search about one site. It needn't be the lowest there, nor its charge the stable one. The cell has one defect for about 100 O, and a uniform background cancels any charge. Its O are matched to the perfect film's by the least movement, which also names any vacant site, and a distance from the defect is from the nearest of that site and its H. r²SCAN and LAK are meta-GGAs, and HSE06 is a screened hybrid. A quadrupole coupling, as NMR sees it, is C_Q = eQV_zz/h, where V_zz is the largest principal value in size of the electric field gradient at the nucleus, with the atoms at rest and no spin. η is that tensor's asymmetry, from 0 to 1, and near 1 the sign of C_Q means little. Q is 2.85783 for ²H, −25.58 for ¹⁷O, 772 for ¹¹⁵In, 107 for ⁷¹Ga and 122 for ⁶⁷Zn, in mb (Pyykkö, Mol. Phys. 116, 1328, 2018), the last good to 8%. The cores are frozen, so their polarisation is left out. The atoms described are any H, any hydroxyl's O, the nearest metal to any H on metal and, where electrons are trapped, the nearby metal or pair of metals whose spheres gain most s electrons in r²SCAN. Beside an H, those must also match the metals that hold the electrons in our DFT code. If that leaves no O or no metal, the most changed one is added, which is that within 4 Å whose 1s level the defect moves most, up or down. In, Ga and Zn count as bonded to O within 2.65, 2.35 and 2.5 Å, and to H within 2.45, 2.2 and 2.25, and H to O within 1.3. Against PySCF's r²SCAN with all electrons in 11 small molecules, the gradients at In, Ga and Zn were on average 10 to 12% too small with the usual potentials, and 2 to 4% with semicore ones, which free the next s and p shells. With either they were about 4% too small at O, and 3% too large at H. In four cells of amorphous InGaZnO₄, semicore potentials raised In's by 10%, Ga's by 9% and Zn's by 4%. No value here is corrected for that. In five defects' cells with the usual potentials, a cutoff of 600 eV or four k-points moved an element's in r²SCAN by under 1% on average. No larger cell was tried, and no second code has repeated a film. Against seven measured couplings of Zn, Ga and O in crystalline oxides and hydroxides, r²SCAN's median miss was 20%, which misses our bar of 15%, LAK's 20% and HSE06's 18%. r²SCAN's were 20 to 26% too small at three Ga, 43% at the one Zn, and up to 17% too large at three O. With semicore potentials, which we tried afterwards, its median miss was 18%. We found none at In or H, or in a film."], "members": [{"member": "cell 1, site 135, O 79 (InGa2)", "note": "Its form is of a sort that in HSE06 is almost never as stable as charge +1, except in Ga-rich films with no In.", "r²SCAN": 4.02, "LAK": 3.66, "HSE06": 4.23}, {"member": "cell 1, site 140, O 178 (InGa2)", "note": "Its form is of a sort that in HSE06 is almost never as stable as charge +1, except in Ga-rich films with no In.", "r²SCAN": 5.65, "LAK": 5.3, "HSE06": 5.9}, {"note": "Its form is of a sort that in HSE06 is almost never as stable as charge +1, except in Ga-rich films with no In. Its form relaxes to another structure in HSE06.", "r²SCAN": 6.05, "LAK": 5.67, "HSE06": 6.31}, {"member": "cell 2, site 159, O 146 (In3Ga2)", "note": "Its form lies over another that a wider search found at its site. Its form is of a sort that in HSE06 is almost never as stable as charge +1, except in Ga-rich films with no In.", "r²SCAN": 2.73, "LAK": 2.59, "HSE06": 2.78}, {"member": "cell 2, site 164, O 78 (In2Ga)", "note": "Its form lies over another that a wider search found at its site. Its form is of a sort that in HSE06 is almost never as stable as charge +1, except in Ga-rich films with no In.", "r²SCAN": 4.66, "LAK": 4.29, "HSE06": 4.94}, {"member": "cell 2, site 166, O 113 (Ga3)", "note": "Its form is shallow in r²SCAN, and may ionise in a larger cell. Its form lies over another that a wider search found at its site. Its form is of a sort that in HSE06 is almost never as stable as charge +1, except in Ga-rich films with no In.", "r²SCAN": 6.25, "LAK": 5.85, "HSE06": 6.45}, {"member": "cell 3, site 121, O 164 (Ga3)", "note": "Its form is of a sort that in HSE06 is almost never as stable as charge +1, except in Ga-rich films with no In.", "r²SCAN": 4.72, "LAK": 4.49, "HSE06": 4.81}, {"member": "cell 3, site 164, O 98 (InGa2)", "note": "Its form lies over another that a wider search found at its site. Its form is of a sort that in HSE06 is almost never as stable as charge +1, except in Ga-rich films with no In.", "r²SCAN": 5.18, "LAK": 4.79, "HSE06": 5.41}, {"member": "cell 3, site 99, O 156 (InGa2)", "note": "Its form lies over another that a wider search found at its site. Its form is of a sort that in HSE06 is almost never as stable as charge +1, except in Ga-rich films with no In.", "r²SCAN": 4.04, "LAK": 3.77, "HSE06": 4.22}, {"member": "cell 4, site 116, O 136 (InGa2)", "note": "Its form is shallow in r²SCAN, and may ionise in a larger cell. Its form is of a sort that in HSE06 is almost never as stable as charge +1, except in Ga-rich films with no In.", "r²SCAN": 4.16, "LAK": 3.88, "HSE06": 4.33}, {"member": "cell 4, site 120, O 162 (Ga3)", "note": "Its form is shallow in r²SCAN, and may ionise in a larger cell. Its form lies over another that a wider search found at its site. Its form is of a sort that in HSE06 is almost never as stable as charge +1, except in Ga-rich films with no In.", "r²SCAN": 6.23, "LAK": 5.79, "HSE06": 6.45}, {"member": "cell 4, site 93, O 169 (In2Ga)", "note": "Its form lies over another that a wider search found at its site. Its form is of a sort that in HSE06 is almost never as stable as charge +1, except in Ga-rich films with no In.", "r²SCAN": 4.47, "LAK": 4.28, "HSE06": 4.67}, {"member": "cell 4, site 93, from a later search, O 169 (In2Ga2)", "note": "Its form is shallow in r²SCAN, and may ionise in a larger cell. Its form is of a sort that in HSE06 is almost never as stable as charge +1, except in Ga-rich films with no In.", "r²SCAN": 4.61, "LAK": 4.51, "HSE06": 4.88}, {"member": "cell 5, site 73, O 103 (Ga3)", "note": "Its form is of a sort that in HSE06 is almost never as stable as charge +1, except in Ga-rich films with no In.", "r²SCAN": 2.91, "LAK": 2.8, "HSE06": 2.98}, {"member": "cell 5, site 80, O 167 (In2Ga2)", "note": "Its form leaves a lasting rearrangement of the film. Its form is of a sort that in HSE06 is almost never as stable as charge +1, except in Ga-rich films with no In.", "r²SCAN": 1.94, "LAK": 1.9, "HSE06": 1.95}, {"member": "cell 5, site 87, O 93 (In2Ga)", "note": "Its form is of a sort that in HSE06 is almost never as stable as charge +1, except in Ga-rich films with no In.", "r²SCAN": 5.12, "LAK": 4.83, "HSE06": 5.35}, {"member": "cell 6, site 135, O 123 (In2Ga)", "note": "Its form is of a sort that in HSE06 is almost never as stable as charge +1, except in Ga-rich films with no In.", "r²SCAN": 4.31, "LAK": 4.02, "HSE06": 4.45}, {"member": "cell 6, site 160, O 132 (In2Ga2)", "note": "Its form lies over another that a wider search found at its site. Its form is of a sort that in HSE06 is almost never as stable as charge +1, except in Ga-rich films with no In.", "r²SCAN": 2.53, "LAK": 2.46, "HSE06": 2.58}, {"member": "cell 6, site 92, O 118 (InGa2)", "note": "Its form is of a sort that in HSE06 is almost never as stable as charge +1, except in Ga-rich films with no In.", "r²SCAN": 4.85, "LAK": 4.49, "HSE06": 5.13}, {"note": "Its form leaves a lasting rearrangement of the film. Its form lies over another that a wider search found at its site. Its form is of a sort that in HSE06 is almost never as stable as charge +1, except in Ga-rich films with no In.", "r²SCAN": 5.63, "LAK": 5.3, "HSE06": 5.81}, {"member": "cell 7, site 131, O 120 (InGa3)", "note": "Its form lies over another that a wider search found at its site. Its form is of a sort that in HSE06 is almost never as stable as charge +1, except in Ga-rich films with no In.", "r²SCAN": 2.85, "LAK": 2.68, "HSE06": 2.99}, {"member": "cell 7, site 89, O 114 (Ga3)", "note": "Its form leaves a lasting rearrangement of the film. Its form is of a sort that in HSE06 is almost never as stable as charge +1, except in Ga-rich films with no In.", "r²SCAN": 5.86, "LAK": 5.56}, {"member": "cell 8, site 115, O 83 (InGa2)", "note": "Its form leaves a lasting rearrangement of the film. Its form is of a sort that in HSE06 is almost never as stable as charge +1, except in Ga-rich films with no In.", "r²SCAN": 5.57, "LAK": 5.16, "HSE06": 5.79}, {"member": "cell 8, site 72, O 140 (In2Ga)", "note": "Its form is of a sort that in HSE06 is almost never as stable as charge +1, except in Ga-rich films with no In.", "r²SCAN": 6.04, "LAK": 5.56}, {"member": "cell 8, site 95, O 102 (In2Ga)", "note": "Its form lies over another that a wider search found at its site. Its form is of a sort that in HSE06 is almost never as stable as charge +1, except in Ga-rich films with no In.", "r²SCAN": 4.28, "LAK": 3.98, "HSE06": 4.5}]}, {"quantity": "the size of ⁷¹Ga's C_Q at the nearest metal to an H on metal at charge +1, in MHz", "methods_and_checks": ["Plane-wave PAW DFT in VASP 6.6.1, with the potentials In_d, Ga_d_GW, Zn, O and H, at 450 eV, in a periodic amorphous cell of about 72 metal atoms, made self-consistent at the one k-point (¼, ¼, ¼). Each run begins with a rough one in PBEsol, which in a charged cell gives a BRMIX warning, as it starts from neutral atoms. Every run is a single point at a structure that r²SCAN relaxed in our DFT code, in a cell that a learned potential had quenched. A defect's structure is a minimum from a search about one site. It needn't be the lowest there, nor its charge the stable one. The cell has one defect for about 100 O, and a uniform background cancels any charge. Its O are matched to the perfect film's by the least movement, which also names any vacant site, and a distance from the defect is from the nearest of that site and its H. r²SCAN and LAK are meta-GGAs, and HSE06 is a screened hybrid. A quadrupole coupling, as NMR sees it, is C_Q = eQV_zz/h, where V_zz is the largest principal value in size of the electric field gradient at the nucleus, with the atoms at rest and no spin. η is that tensor's asymmetry, from 0 to 1, and near 1 the sign of C_Q means little. Q is 2.85783 for ²H, −25.58 for ¹⁷O, 772 for ¹¹⁵In, 107 for ⁷¹Ga and 122 for ⁶⁷Zn, in mb (Pyykkö, Mol. Phys. 116, 1328, 2018), the last good to 8%. The cores are frozen, so their polarisation is left out. The atoms described are any H, any hydroxyl's O, the nearest metal to any H on metal and, where electrons are trapped, the nearby metal or pair of metals whose spheres gain most s electrons in r²SCAN. Beside an H, those must also match the metals that hold the electrons in our DFT code. If that leaves no O or no metal, the most changed one is added, which is that within 4 Å whose 1s level the defect moves most, up or down. In, Ga and Zn count as bonded to O within 2.65, 2.35 and 2.5 Å, and to H within 2.45, 2.2 and 2.25, and H to O within 1.3. Against PySCF's r²SCAN with all electrons in 11 small molecules, the gradients at In, Ga and Zn were on average 10 to 12% too small with the usual potentials, and 2 to 4% with semicore ones, which free the next s and p shells. With either they were about 4% too small at O, and 3% too large at H. In four cells of amorphous InGaZnO₄, semicore potentials raised In's by 10%, Ga's by 9% and Zn's by 4%. No value here is corrected for that. In five defects' cells with the usual potentials, a cutoff of 600 eV or four k-points moved an element's in r²SCAN by under 1% on average. No larger cell was tried, and no second code has repeated a film. Against seven measured couplings of Zn, Ga and O in crystalline oxides and hydroxides, r²SCAN's median miss was 20%, which misses our bar of 15%, LAK's 20% and HSE06's 18%. r²SCAN's were 20 to 26% too small at three Ga, 43% at the one Zn, and up to 17% too large at three O. With semicore potentials, which we tried afterwards, its median miss was 18%. We found none at In or H, or in a film."], "members": [{"note": "Its form lies over another that a wider search found at its site."}, {"member": "cell 2, site 164, Ga 46 (3 O and 1 H)", "r²SCAN": 20.3, "LAK": 20.2, "HSE06": 21.1}, {"member": "cell 2, site 166, Ga 51 (4 O and 1 H)", "r²SCAN": 25.8, "LAK": 25.9, "HSE06": 26.9}, {"member": "cell 3, site 121, Ga 48 (3 O and 1 H)", "r²SCAN": 16.2, "LAK": 16.3, "HSE06": 16.5}, {"member": "cell 3, site 164, Ga 49 (4 O and 1 H)", "r²SCAN": 21.6, "LAK": 21.8, "HSE06": 22.3}, {"member": "cell 3, site 99, Ga 62 (3 O and 1 H)", "r²SCAN": 17.7, "LAK": 17.5, "HSE06": 18.0}, {"member": "cell 4, site 116, Ga 69 (3 O and 1 H)", "r²SCAN": 18.4, "LAK": 18.5, "HSE06": 19.4}, {"member": "cell 4, site 120, Ga 32 (3 O and 1 H)", "r²SCAN": 45.6, "LAK": 45.9, "HSE06": 47.0}, {"member": "cell 4, site 93, Ga 54 (4 O and 1 H)", "LAK": 21.5, "HSE06": 22.3}, {"member": "cell 5, site 73, Ga 40 (3 O and 1 H)", "r²SCAN": 31.1, "LAK": 31.3, "HSE06": 32.0}, {"member": "cell 5, site 80, Ga 41 (4 O and 1 H)", "r²SCAN": 7.3, "LAK": 7.3, "HSE06": 8.0}, {"member": "cell 5, site 87, Ga 69 (3 O and 1 H)", "note": "Its form relaxes to another structure in HSE06.", "r²SCAN": 23.2, "LAK": 23.1, "HSE06": 23.9}, {"member": "cell 6, site 135, Ga 31 (3 O and 1 H)", "r²SCAN": 30.0, "LAK": 29.9, "HSE06": 30.7}, {"member": "cell 6, site 160, Ga 47 (3 O and 1 H)", "r²SCAN": 16.9, "LAK": 17.0, "HSE06": 18.0}, {"member": "cell 6, site 92, Ga 36 (3 O and 1 H)", "r²SCAN": 26.3, "LAK": 26.3, "HSE06": 27.5}, {"member": "cell 7, site 105, Ga 68 (4 O and 1 H)", "note": "Its form lies over another that a wider search found at its site.", "r²SCAN": 39.0, "LAK": 39.3, "HSE06": 40.5}, {"member": "cell 7, site 131, Ga 43 (3 O and 1 H)", "r²SCAN": 9.7, "LAK": 9.7, "HSE06": 10.0}, {"member": "cell 7, site 89, Ga 70 (4 O and 1 H)", "note": "Its form leaves a lasting rearrangement of the film.", "r²SCAN": 20.7, "LAK": 20.8, "HSE06": 21.1}, {"member": "cell 8, site 115, Ga 59 (3 O and 1 H)", "r²SCAN": 14.4, "LAK": 14.3, "HSE06": 14.8}, {"member": "cell 8, site 72, Ga 42 (4 O and 1 H)", "r²SCAN": 6.1, "LAK": 6.2, "HSE06": 6.0}, {"member": "cell 8, site 95, Ga 41 (4 O and 1 H)", "r²SCAN": 39.6, "LAK": 39.7, "HSE06": 40.7}]}, {"quantity": "the size of ⁷¹Ga's C_Q at a metal with a share of the trapped electrons at charge −1 (with two electrons trapped on metals), in MHz", "methods_and_checks": ["Plane-wave PAW DFT in VASP 6.6.1, with the potentials In_d, Ga_d_GW, Zn, O and H, at 450 eV, in a periodic amorphous cell of about 72 metal atoms, made self-consistent at the one k-point (¼, ¼, ¼). Each run begins with a rough one in PBEsol, which in a charged cell gives a BRMIX warning, as it starts from neutral atoms. Every run is a single point at a structure that r²SCAN relaxed in our DFT code, in a cell that a learned potential had quenched. A defect's structure is a minimum from a search about one site. It needn't be the lowest there, nor its charge the stable one. The cell has one defect for about 100 O, and a uniform background cancels any charge. Its O are matched to the perfect film's by the least movement, which also names any vacant site, and a distance from the defect is from the nearest of that site and its H. r²SCAN and LAK are meta-GGAs, and HSE06 is a screened hybrid. A quadrupole coupling, as NMR sees it, is C_Q = eQV_zz/h, where V_zz is the largest principal value in size of the electric field gradient at the nucleus, with the atoms at rest and no spin. η is that tensor's asymmetry, from 0 to 1, and near 1 the sign of C_Q means little. Q is 2.85783 for ²H, −25.58 for ¹⁷O, 772 for ¹¹⁵In, 107 for ⁷¹Ga and 122 for ⁶⁷Zn, in mb (Pyykkö, Mol. Phys. 116, 1328, 2018), the last good to 8%. The cores are frozen, so their polarisation is left out. The atoms described are any H, any hydroxyl's O, the nearest metal to any H on metal and, where electrons are trapped, the nearby metal or pair of metals whose spheres gain most s electrons in r²SCAN. Beside an H, those must also match the metals that hold the electrons in our DFT code. If that leaves no O or no metal, the most changed one is added, which is that within 4 Å whose 1s level the defect moves most, up or down. In, Ga and Zn count as bonded to O within 2.65, 2.35 and 2.5 Å, and to H within 2.45, 2.2 and 2.25, and H to O within 1.3. Against PySCF's r²SCAN with all electrons in 11 small molecules, the gradients at In, Ga and Zn were on average 10 to 12% too small with the usual potentials, and 2 to 4% with semicore ones, which free the next s and p shells. With either they were about 4% too small at O, and 3% too large at H. In four cells of amorphous InGaZnO₄, semicore potentials raised In's by 10%, Ga's by 9% and Zn's by 4%. No value here is corrected for that. In five defects' cells with the usual potentials, a cutoff of 600 eV or four k-points moved an element's in r²SCAN by under 1% on average. No larger cell was tried, and no second code has repeated a film. Against seven measured couplings of Zn, Ga and O in crystalline oxides and hydroxides, r²SCAN's median miss was 20%, which misses our bar of 15%, LAK's 20% and HSE06's 18%. r²SCAN's were 20 to 26% too small at three Ga, 43% at the one Zn, and up to 17% too large at three O. With semicore potentials, which we tried afterwards, its median miss was 18%. We found none at In or H, or in a film."], "members": [{"note": "Its form is of a sort that in HSE06 is almost never as stable as charge +1, except in Ga-rich films with no In. Its form relaxes to another structure in HSE06.", "r²SCAN": 35.2, "LAK": 37.1, "HSE06": 36.1}, {"member": "cell 3, site 121, Ga 33 (3 O)", "note": "Its form is of a sort that in HSE06 is almost never as stable as charge +1, except in Ga-rich films with no In.", "r²SCAN": 21.7, "LAK": 23.7, "HSE06": 22.5}, {"member": "cell 3, site 164, Ga 49 (2 O)", "note": "Its form lies over another that a wider search found at its site. Its form is of a sort that in HSE06 is almost never as stable as charge +1, except in Ga-rich films with no In.", "r²SCAN": 43.7, "LAK": 44.9, "HSE06": 44.8}, {"member": "cell 3, site 99, Ga 59 (3 O)", "note": "Its form lies over another that a wider search found at its site. Its form is of a sort that in HSE06 is almost never as stable as charge +1, except in Ga-rich films with no In.", "r²SCAN": 11.8, "LAK": 14.0, "HSE06": 12.5}, {"member": "cell 4, site 93, Ga 59 (3 O)", "note": "Its form lies over another that a wider search found at its site. Its form is of a sort that in HSE06 is almost never as stable as charge +1, except in Ga-rich films with no In.", "r²SCAN": 23.1, "LAK": 24.9, "HSE06": 24.2}, {"member": "cell 5, site 80, Ga 61 (3 O)", "note": "Its form leaves a lasting rearrangement of the film. Its form is of a sort that in HSE06 is almost never as stable as charge +1, except in Ga-rich films with no In.", "r²SCAN": 13.3, "LAK": 14.8, "HSE06": 13.9}, {"member": "cell 6, site 135, Ga 31 (3 O)", "note": "Its form is of a sort that in HSE06 is almost never as stable as charge +1, except in Ga-rich films with no In.", "r²SCAN": 23.8, "LAK": 24.8, "HSE06": 24.5}, {"member": "cell 6, site 160, Ga 47 (3 O)", "note": "Its form lies over another that a wider search found at its site. Its form is of a sort that in HSE06 is almost never as stable as charge +1, except in Ga-rich films with no In.", "r²SCAN": 12.6, "LAK": 13.7, "HSE06": 13.1}, {"member": "cell 6, site 160, Ga 64 (3 O)", "note": "Its form lies over another that a wider search found at its site. Its form is of a sort that in HSE06 is almost never as stable as charge +1, except in Ga-rich films with no In.", "r²SCAN": 17.5, "LAK": 18.6, "HSE06": 18.3}, {"member": "cell 6, site 92, Ga 32 (3 O)", "note": "Its form is of a sort that in HSE06 is almost never as stable as charge +1, except in Ga-rich films with no In.", "r²SCAN": 29.8, "LAK": 31.6, "HSE06": 30.8}, {"member": "cell 6, site 92, Ga 36 (3 O and 1 H)", "note": "Its form is of a sort that in HSE06 is almost never as stable as charge +1, except in Ga-rich films with no In.", "r²SCAN": 23.5, "LAK": 25.0, "HSE06": 24.8}, {"member": "cell 7, site 105, Ga 29 (3 O)", "note": "Its form leaves a lasting rearrangement of the film. Its form lies over another that a wider search found at its site. Its form is of a sort that in HSE06 is almost never as stable as charge +1, except in Ga-rich films with no In.", "r²SCAN": 27.8, "LAK": 28.8, "HSE06": 29.2}, {"member": "cell 7, site 105, Ga 57 (3 O)", "note": "Its form leaves a lasting rearrangement of the film. Its form lies over another that a wider search found at its site. Its form is of a sort that in HSE06 is almost never as stable as charge +1, except in Ga-rich films with no In.", "r²SCAN": 20.7, "LAK": 22.3, "HSE06": 21.9}, {"member": "cell 7, site 131, Ga 43 (3 O)", "note": "Its form lies over another that a wider search found at its site. Its form is of a sort that in HSE06 is almost never as stable as charge +1, except in Ga-rich films with no In.", "r²SCAN": 18.5, "LAK": 20.4, "HSE06": 19.0}, {"member": "cell 7, site 89, Ga 44 (3 O)", "note": "Its form leaves a lasting rearrangement of the film. Its form is of a sort that in HSE06 is almost never as stable as charge +1, except in Ga-rich films with no In.", "r²SCAN": 14.6, "LAK": 15.3, "HSE06": 14.9}, {"member": "cell 8, site 72, Ga 42 (4 O)", "note": "Its form is of a sort that in HSE06 is almost never as stable as charge +1, except in Ga-rich films with no In.", "r²SCAN": 12.8, "LAK": 14.6, "HSE06": 13.2}, {"member": "cell 8, site 95, Ga 41 (3 O)", "note": "Its form lies over another that a wider search found at its site. Its form is of a sort that in HSE06 is almost never as stable as charge +1, except in Ga-rich films with no In.", "r²SCAN": 39.6, "LAK": 41.6, "HSE06": 40.8}], "agreement": {"margin": 0.2, "all methods": {"on_each_member's_sign": {"agree": 17, "disagree": 0}, "on_each_pair's_order": {"agree": 130, "disagree": 2, "too_close_to_tell": 4}}, "LAK against r²SCAN": {"on_each_member's_sign": {"agree": 17, "disagree": 0}, "on_each_pair's_order": {"agree": 130, "disagree": 1, "too_close_to_tell": 5}, "mean_difference": 1.54, "mean_absolute_difference_as_percent_of_the_mean_size": 6.7, "mean_absolute_difference_in_changes_between_members_as_percent_of_their_mean_size": 4.7}, "HSE06 against r²SCAN": {"on_each_member's_sign": {"agree": 17, "disagree": 0}, "on_each_pair's_order": {"agree": 134, "disagree": 1, "too_close_to_tell": 1}, "mean_difference": 0.853, "mean_absolute_difference_as_percent_of_the_mean_size": 3.7, "mean_absolute_difference_in_changes_between_members_as_percent_of_their_mean_size": 3.6}}}, {"quantity": "the size of ¹¹⁵In's C_Q at the nearest metal to an H on metal at charge −1 (with two electrons trapped on metals), in MHz", "methods_and_checks": ["Plane-wave PAW DFT in VASP 6.6.1, with the potentials In_d, Ga_d_GW, Zn, O and H, at 450 eV, in a periodic amorphous cell of about 72 metal atoms, made self-consistent at the one k-point (¼, ¼, ¼). Each run begins with a rough one in PBEsol, which in a charged cell gives a BRMIX warning, as it starts from neutral atoms. Every run is a single point at a structure that r²SCAN relaxed in our DFT code, in a cell that a learned potential had quenched. A defect's structure is a minimum from a search about one site. It needn't be the lowest there, nor its charge the stable one. The cell has one defect for about 100 O, and a uniform background cancels any charge. Its O are matched to the perfect film's by the least movement, which also names any vacant site, and a distance from the defect is from the nearest of that site and its H. r²SCAN and LAK are meta-GGAs, and HSE06 is a screened hybrid. A quadrupole coupling, as NMR sees it, is C_Q = eQV_zz/h, where V_zz is the largest principal value in size of the electric field gradient at the nucleus, with the atoms at rest and no spin. η is that tensor's asymmetry, from 0 to 1, and near 1 the sign of C_Q means little. Q is 2.85783 for ²H, −25.58 for ¹⁷O, 772 for ¹¹⁵In, 107 for ⁷¹Ga and 122 for ⁶⁷Zn, in mb (Pyykkö, Mol. Phys. 116, 1328, 2018), the last good to 8%. The cores are frozen, so their polarisation is left out. The atoms described are any H, any hydroxyl's O, the nearest metal to any H on metal and, where electrons are trapped, the nearby metal or pair of metals whose spheres gain most s electrons in r²SCAN. Beside an H, those must also match the metals that hold the electrons in our DFT code. If that leaves no O or no metal, the most changed one is added, which is that within 4 Å whose 1s level the defect moves most, up or down. In, Ga and Zn count as bonded to O within 2.65, 2.35 and 2.5 Å, and to H within 2.45, 2.2 and 2.25, and H to O within 1.3. Against PySCF's r²SCAN with all electrons in 11 small molecules, the gradients at In, Ga and Zn were on average 10 to 12% too small with the usual potentials, and 2 to 4% with semicore ones, which free the next s and p shells. With either they were about 4% too small at O, and 3% too large at H. In four cells of amorphous InGaZnO₄, semicore potentials raised In's by 10%, Ga's by 9% and Zn's by 4%. No value here is corrected for that. In five defects' cells with the usual potentials, a cutoff of 600 eV or four k-points moved an element's in r²SCAN by under 1% on average. No larger cell was tried, and no second code has repeated a film. Against seven measured couplings of Zn, Ga and O in crystalline oxides and hydroxides, r²SCAN's median miss was 20%, which misses our bar of 15%, LAK's 20% and HSE06's 18%. r²SCAN's were 20 to 26% too small at three Ga, 43% at the one Zn, and up to 17% too large at three O. With semicore potentials, which we tried afterwards, its median miss was 18%. We found none at In or H, or in a film."], "members": [{"member": "cell 2, site 159, In 6 (5 O and 1 H)", "note": "Its form lies over another that a wider search found at its site. Its form is of a sort that in HSE06 is almost never as stable as charge +1, except in Ga-rich films with no In.", "r²SCAN": 303.0, "LAK": 301.0, "HSE06": 316.0}, {"member": "cell 6, site 160, In 23 (5 O and 1 H)", "note": "Its form lies over another that a wider search found at its site. Its form is of a sort that in HSE06 is almost never as stable as charge +1, except in Ga-rich films with no In.", "r²SCAN": 250.0, "LAK": 250.0, "HSE06": 259.0}, {"member": "cell 8, site 95, In 17 (4 O and 1 H)", "note": "Its form lies over another that a wider search found at its site. Its form is of a sort that in HSE06 is almost never as stable as charge +1, except in Ga-rich films with no In.", "r²SCAN": 360.0, "LAK": 356.0, "HSE06": 375.0}], "agreement": {"margin": 2.0, "all methods": {"on_each_member's_sign": {"agree": 3, "disagree": 0}, "on_each_pair's_order": {"agree": 3, "disagree": 0}}, "LAK against r²SCAN": {"on_each_member's_sign": {"agree": 3, "disagree": 0}, "on_each_pair's_order": {"agree": 3, "disagree": 0}, "mean_difference": -2.0, "mean_absolute_difference_as_percent_of_the_mean_size": 0.7, "mean_absolute_difference_in_changes_between_members_as_percent_of_their_mean_size": 3.6}, "HSE06 against r²SCAN": {"on_each_member's_sign": {"agree": 3, "disagree": 0}, "on_each_pair's_order": {"agree": 3, "disagree": 0}, "mean_difference": 12.3, "mean_absolute_difference_as_percent_of_the_mean_size": 4.1, "mean_absolute_difference_in_changes_between_members_as_percent_of_their_mean_size": 5.5}}}]}